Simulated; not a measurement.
{"formula": "Sr3Lu4O9", "space_group": "R3", "property": "electric field gradients and quadrupole couplings", "method": {"name": "r²SCAN", "program": "dft", "known_error": "In our tests on 74 crystals, 83 quadrupole couplings of various elements lay typically 10% from the measured ones, and within 25% four times in five, though small ones can be far off."}, "notes": ["The gradients are for atoms at rest. Vzz is the tensor's principal value of largest size. A coupling is the size of eQVzz/h, for the isotope's tabulated quadrupole moment Q (Stone, IAEA, INDC(NDS)-0833, 2021). A site's number counts its element's sites in the structure's order.", "Spin–orbit coupling is left out, which can move the gradients at and beside Lu. In our tests it moved some heavy elements' by next to nothing, and Bi's in Bi₂Se₃ by over half.", "The remaining notes are on the crystal's structure and ground state.", "The gap in r²SCAN is typically 20 to 30% too narrow, by our tests."], "caution": "Some of these results are doubtful; see the notes after them.", "structure": {"cell": {"a": 5.862, "c": 24.71}, "sites": [["Sr", "3a", 0, 0, 0], ["Sr", "3a", 0, 0, 0.1704], ["Sr", "3a", 0, 0, 0.568], ["Lu", "3a", 0, 0, 0.3047], ["Lu", "3a", 0, 0, 0.4296], ["Lu", "3a", 0, 0, 0.743], ["Lu", "3a", 0, 0, 0.8685], ["O", "9b", 0.0218, 0.6133, 0.0351], ["O", "9b", 0.0821, 0.3449, 0.4775], ["O", "9b", 0.0875, 0.7491, 0.9188]], "relaxed_in": "r²SCAN", "starting_structure": "a guess, made by putting other elements into another crystal's structure, and relaxing or resizing it with learned potentials"}, "values": {"sites": {"Sr1": {"Vzz_1e21_V_per_m2": 3.25, "asymmetry": 0.0, "isotope": "87Sr", "quadrupole_coupling_size_MHz": 24.0, "highest_NQR_line_MHz": 4.0}, "Sr2": {"Vzz_1e21_V_per_m2": 6.42, "asymmetry": 0.0, "isotope": "87Sr", "quadrupole_coupling_size_MHz": 47.3, "highest_NQR_line_MHz": 7.89}, "Sr3": {"Vzz_1e21_V_per_m2": 9.79, "asymmetry": 0.0, "isotope": "87Sr", "quadrupole_coupling_size_MHz": 72.2, "highest_NQR_line_MHz": 12.0}, "Lu1": {"Vzz_1e21_V_per_m2": -20.2, "asymmetry": 0.0, "isotope": "175Lu", "quadrupole_coupling_size_MHz": 1708, "highest_NQR_line_MHz": 366}, "Lu2": {"Vzz_1e21_V_per_m2": -6.56, "asymmetry": 0.0, "isotope": "175Lu", "quadrupole_coupling_size_MHz": 554, "highest_NQR_line_MHz": 119}, "Lu3": {"Vzz_1e21_V_per_m2": 2.38, "asymmetry": 0.0, "isotope": "175Lu", "quadrupole_coupling_size_MHz": 200, "highest_NQR_line_MHz": 43.0}, "Lu4": {"Vzz_1e21_V_per_m2": -6.13, "asymmetry": 0.0, "isotope": "175Lu", "quadrupole_coupling_size_MHz": 517, "highest_NQR_line_MHz": 111}, "O1": {"Vzz_1e21_V_per_m2": 1.72, "asymmetry": 0.52, "Vzz_axis": "at 85° to its shortest bond (to Lu)", "isotope": "17O", "quadrupole_coupling_size_MHz": 1.06, "highest_NQR_line_MHz": 0.304}, "O2": {"Vzz_1e21_V_per_m2": 2.07, "asymmetry": 0.66, "Vzz_axis": "at 88° to its shortest bond (to Lu)", "isotope": "17O", "quadrupole_coupling_size_MHz": 1.28, "highest_NQR_line_MHz": 0.359}, "O3": {"Vzz_1e21_V_per_m2": -1.27, "asymmetry": 0.99, "isotope": "17O", "quadrupole_coupling_size_MHz": 0.789, "highest_NQR_line_MHz": 0.209}}}, "ground_state": {"method": "r²SCAN", "program": "dft", "energy_above_hull_meV_per_atom": 53, "magnetic_order": "none"}, "notes_on_the_results": {"notes": ["By Löwdin's projections, O1's p orbital along the axis of Vzz holds 1.66 electrons, and the two across it 1.67 each on average; O2's p orbital along the axis of Vzz holds 1.65 electrons, and the two across it 1.68 each on average; O3's p orbital along the axis of Vzz holds 1.67 electrons, and the two across it 1.66 each on average. These counts move charge from anions to cations, so they compare only between sites with like neighbours, and to about 0.03 electron. In our tests an imbalance of under 0.2 electron followed the gradient poorly.", "Where the asymmetry is near 1, Vzz's sign and axis say little."]}, "run_times": {"this_property": ["r²SCAN single point with electric field gradients (16 atoms, 196 k-points): 28 s on 4 vCPUs (AMD EPYC).", "r²SCAN single point (16 atoms, 196 k-points): 48 s on 4 vCPUs (Intel Xeon).", "Together these used 5.1 vCPU-minutes."]}}